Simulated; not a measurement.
{"formula": "AgZnPS4", "space_group": "Pna2_1", "property": "point defect", "of": {"defect": "Al on Zn's site"}, "method": {"name": "HSE06 supercell at one k-point, with the atoms held where r²SCAN left them after a search in PBEsol, and corrected for its size", "program": "VASP 6.6.1, with our DFT code for the band gap and the permittivities, and pydefect 0.10.1 for the correction"}, "notes": ["Charges from +1 to −3 were calculated, in a supercell of 56 atoms whose images lie 9.8 Å apart. There, at one mean-value k-point, away from Γ, VASP relaxed 19 defect structures with PBEsol, and then, with r²SCAN, the best at each charge that the defect held. A relaxation stops, often at its first step in the second functional, once it is predicted to gain under 4 meV more in the first or 8 meV in the second, and that gain is counted. One that runs out of steps may have up to 50 meV left. The size correction (after Kumagai and Oba) uses a static permittivity of 8.4 to 8.7 by axis.", "This Al has its usual valence at a charge of +1, so at −3 the last electrons may be trapped on the host's atoms beside it. Only the nearest neighbours are listed, so longer bonds may be left out.", "The remaining notes are on the crystal's structure and ground state.", "r²SCAN puts Cu's and Ag's filled d levels too high, so such a compound's gap is typically 0.6 to 1.1 eV too narrow, and can close."], "caution": "Some of these results are doubtful; see the notes after them.", "values": {"host_band_gap_eV": 3.4, "stable_charges": [1, -1, -3], "further_charges_may_be_stable": true, "transition_levels": [{"charges": "+1/-1", "above_valence_band_eV": 2.55, "below_conduction_band_eV": 0.85}, {"charges": "-1/-3", "above_valence_band_eV": 3.29, "below_conduction_band_eV": 0.11}]}, "structure": {"cell": {"a": 12.589, "b": 7.609, "c": 6.117}, "sites": [["Ag", "4a", 0.0731, 0.2195, 0], ["Zn", "4a", 0.1589, 0.4846, 0.4966], ["P", "4a", 0.0952, 0.7314, 0.9945], ["S", "4a", 0.0624, 0.2326, 0.4133], ["S", "4a", 0.113, 0.7482, 0.3295], ["S", "4a", 0.168, 0.9465, 0.8549], ["S", "4a", 0.1696, 0.5099, 0.881]], "relaxed_in": "r²SCAN", "starting_structure": "a measured one from the Crystallography Open Database"}, "ground_state": {"method": "r²SCAN", "program": "our DFT code", "energy_above_hull_meV_per_atom": 0, "magnetic_order": "none"}, "notes_on_the_results": {"notes": ["VASP then ran HSE06 on five of the defect's structures and on the perfect cell, with the atoms held. Those are the states that were stable in r²SCAN or might become so, and the hybrid hasn't tested any other charge. The valence-band top is the perfect cell's highest level, moved by r²SCAN's step from its k-point to the true top, and the gap of 3.4 eV is HSE06's by our DFT code.", "As the Fermi level rises through the gap, the defect's charge goes from +1 to −1, then −3. (+1/−1) lies 2.55 eV above the valence-band top and 0.85 eV below the conduction-band bottom. It takes more than one electron at once, but there the charge 0 lies 0.07 eV higher, so near that a negative U isn't shown. (−1/−3) lies 3.29 eV above the valence-band top and 0.11 eV below the conduction-band bottom. It takes more than one electron at once (negative U), and there the charge −2 lies 0.21 eV higher.", "Counting from the valence-band top, the study from r²SCAN's energies, in the same gap, has (+1/−1) at 2.45 eV; (−1/−3) at 3.17 eV.", "At a charge of +1, it has 4 S at 2.27 to 2.30 Å, where Zn had 4 S at 2.32 to 2.36 Å. At a charge of −1, it has 4 S at 2.09 to 2.32 Å, where Zn had 4 S at 2.32 to 2.36 Å, and lies 0.3 Å off the site, and one S atom has moved 0.7 Å off its site. At a charge of −3, it has 4 S at 2.13 to 2.40 Å, where Zn had 4 S at 2.32 to 2.36 Å, and lies 0.4 Å off the site, and 3 S atoms have moved 0.7 to 0.9 Å off their sites.", "That near the conduction-band bottom, and at so high a charge, (−1/−3) may not lie in the gap at all, given the error of the correction for the cell's size.", "In the study in r²SCAN, the last electron at a charge of −3 is bound hardly more deeply, if at all, than one that traps itself in the perfect crystal, which gains 0.32 eV with its self-interaction avoided. So it may belong or pass to the host, and that charge may not be stable. HSE06 often makes so wide a gap too narrow, by a few tenths of an eV or, in the widest, by over 2 eV, so levels may lie further from one edge or both than is given, and one just inside the true gap may be missed."], "on_the_method": {"known_error": "Twenty donors' levels were 0.13 eV from measured ones on average, but the eight deeper than 0.1 eV were 0.3 off and the worst 1.2."}}, "run_times": {"this_property": ["Our DFT code, r²SCAN single point (28 atoms, 18 k-points): 26 s on 4 vCPUs (AMD EPYC).", "Our DFT code, HSE06 single point with band energies (28 atoms, 18 k-points, bands at 5 k-points): 3.5 min on 32 vCPUs (AMD EPYC).", "Our DFT code, r²SCAN single point with band energies (28 atoms, 32 k-points, bands at 4 k-points): 37 s on 4 vCPUs (AMD EPYC).", "Our DFT code, r²SCAN DFPT Γ-point phonons, permittivity and Born charges with their ground state (28 atoms, 36 k-points, further k-points of its own for the field's response): 5.1 min on 16 vCPUs (AMD EPYC).", "pydefect, finite-size charge corrections, 24 runs: 2 to 3 s each on 4 vCPUs, summing to 51 s.", "Its runs, timed or not, include those on the perfect crystal, and the semilocal search for the defect's structures."]}}